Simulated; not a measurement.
{"formula": "CeCuAsH", "space_group": "P-3m1", "property": "magnetic ground state among collinear orders", "method": {"name": "r²SCAN", "program": "dft", "known_error": "On compounds of Ce, Yb and the actinides in our tests, it told rightly whether a magnet has a net moment or is an antiferromagnet in 29 of 41, and gave moments to 30 of 43 that have no magnetic order. Its competing phases and elements may have used any of our builds. Put on one zero, their energies agreed within 0.13 meV per atom in nine of ten, but about one magnetic run in fifty ended in another state."}, "notes": ["The moments are spins alone, and a site's is that within a sphere whose radius is about 0.4 of its atom's shortest bond.", "A label such as Ce1 counts that element's sites, in the structure's order.", "The polarisation is averaged over about 0.1 eV.", "r²SCAN leaves the 4f electron of trivalent Ce at the Fermi level, which can make an insulator a metal. A partly filled 4f shell has several states in r²SCAN, and a calculation can end in one that is up to 0.1 eV per atom above the lowest.", "r²SCAN can give a metal moments that are too large, or that the real one lacks, and can choose the wrong order.", "The moment on Ce is the spin alone, without the orbital moment, which opposes the spin and is usually larger."], "caution": "Some of these results are doubtful; see the notes after them.", "structure": {"cell": {"a": 4.135, "c": 8.821}, "sites": [["Ce", "1a", 0, 0, 0], ["Ce", "1b", 0, 0, 0.5], ["Cu", "2d", "1/3", "2/3", 0.2347], ["As", "2d", "1/3", "2/3", 0.7134], ["H", "2d", "1/3", "2/3", 0.0485]], "relaxed_in": "r²SCAN", "starting_structure": "a calculated one, made by putting other elements into a structure from the Materials Project or the Crystallography Open Database and relaxing it with the learned potential PET-OMat"}, "values": {"magnetic_order": "ferromagnetic", "kind_of_order_is_decided_in_this_method": false, "net_moment_μB_per_formula_unit": 1.0, "magnetisation_T": 0.18, "site_moments_μB": {"Ce1": 0.94, "Ce2": 0.98}, "list_of_orders": [{"order": "spins opposed in none of the Ce1–Ce1 pairs at 4.14 Å, 2/3 of the Ce2–Ce2 pairs at 4.14 Å and half of the Ce1–Ce2 pairs at 4.41 Å", "energy_meV_per_magnetic_atom": -73}, {"order": "spins opposed in 2/3 of the Ce1–Ce1 pairs at 4.14 Å, 2/3 of the Ce2–Ce2 pairs at 4.14 Å and half of the Ce1–Ce2 pairs at 4.41 Å", "energy_meV_per_magnetic_atom": -73}, {"order": "spins opposed in 2/3 of the Ce1–Ce1 pairs at 4.14 Å, none of the Ce2–Ce2 pairs at 4.14 Å and half of the Ce1–Ce2 pairs at 4.41 Å", "energy_meV_per_magnetic_atom": -73}, {"order": "parallel spins", "energy_meV_per_magnetic_atom": 0}]}, "ground_state": {"method": "r²SCAN", "program": "dft", "energy_above_hull_meV_per_atom": 0}, "notes_on_the_results": {"notes": ["By their coarse meshes of k-points, the list's energies can be several meV off.", "The magnetic order is undecided, since the lowest states are too close to rank with confidence. One of them has opposed spins and no net moment, and the values are for another.", "This is the lowest state found from nine collinear starts. The list's distances and energies, per Ce, are from rougher runs with fewer k-points, on the structure relaxed from parallel spins. With the two compared states relaxed and with the full k-points, the best other state (spins opposed in 2/3 of the Ce1–Ce1 pairs at 4.14 Å, 2/3 of Ce2–Ce2 at 4.14 Å and all of Ce1–Ce2 at 4.41 Å) lies 2.2 meV per Ce higher. The list leaves out further states, from −72 up.", "The rougher runs and the final ones disagree by far more than their k-points explain, so they probably reached different fillings of the orbitals. So the differences from parallel spins in the list aren't couplings of the spins, and the order is in doubt.", "It isn't a half-metal: the minority spin has a gap of 0.22 eV, but the Fermi level lies 0.07 eV above it.", "The ground state's bands, in r²SCAN, touch or overlap only slightly, and that functional can close a real gap."]}}